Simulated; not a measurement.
{"formula": "HgCdZnF6", "space_group": "P-31c", "property": "spin–orbit splittings at the band edges", "method": {"name": "r²SCAN with spin–orbit coupling", "program": "dft", "known_error": "In our tests on 11 semiconductors with no atom heavier than tellurium, r²SCAN's split-off energies were typically 5% under the measured ones (in Carrier and Wei, arXiv:cond-mat/0403409), while its gaps are usually too narrow, and its spin splittings have had only one test against measurement (Sakano et al., arXiv:1205.3005)."}, "notes": ["The bands, and so the gap, were made self-consistent with spin–orbit coupling, with no atom moved.", "The crystal has an inversion, which with time reversal keeps every level twofold, so no band's spins are split.", "The remaining notes are on the crystal's structure and ground state.", "The gap of a halide in r²SCAN is typically 25 to 35% too narrow, by our tests.", "With spin–orbit coupling a gap in r²SCAN is usually too narrow, so it needn't be nearer the real one than the gap without."], "values": {"r²SCAN_gap_without_the_coupling_eV": 2.6, "r²SCAN_gap_with_the_coupling_eV": 2.49, "valence_top_at": "Γ", "conduction_bottom_at": "Γ", "valence_spin_splitting_meV": 0, "valence_spin_splitting_coefficient_α_eV_Å": 0, "conduction_spin_splitting_meV": 0, "conduction_spin_splitting_coefficient_α_eV_Å": 0}, "structure": {"cell": {"a": 5.623, "c": 9.17}, "sites": [["Hg", "2c", "1/3", "2/3", 0.25], ["Cd", "2b", 0, 0, 0], ["Zn", "2d", "2/3", "1/3", 0.25], ["F", "12i", 0.0378, 0.3564, 0.6295]], "relaxed_in": "r²SCAN", "starting_structure": "a calculated one from the Alexandria database"}, "ground_state": {"method": "r²SCAN", "program": "dft", "energy_above_hull_meV_per_atom": 53, "magnetic_order": "none"}, "notes_on_the_results": {"notes": ["Without the coupling, neither edge is a threefold level that lies clear of the other bands, so no split-off energy is given."]}, "run_times": {"this_property": ["r²SCAN+SOC single point with band energies (18 atoms, 48 k-points, with a search for the band edges over many further k-points): 18 s on 16 vCPUs (Intel Xeon)."]}}